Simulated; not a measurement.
{"material": "amorphous Sr₀.₆B₀.₄O₀.₇₃N₀.₃₁ on GaSb", "family": "amorphous insulators on silicon, germanium and other cubic channels", "design": {"channel": "GaSb", "host": "Sr", "guest": "B", "share": 0.4, "nitrogen": 0.3}, "what": "one periodic stack of amorphous Sr₀.₆B₀.₄O₀.₇₃N₀.₃₁ and GaSb(001), with two interfaces", "formula": "Ga48Sr51B34N30O69Sb40", "method": "A stack is periodic, with two abrupt interfaces on GaSb(001), and has no native oxide, interlayer, hydrogen or fixed charge. Both of the channel's faces end in Ga. The insulator has just enough extra anions to take the electrons of the faces' cut bonds. The insulator was melted and quenched between the faces by the learned potential PET-MAD, with every mass set to 25 u, under restraints that keep the channel whole, its back bonds free of anions, the anions apart and the film unpolarised. Then r²SCAN relaxed it for up to about eight steps at one k-point, with the channel's inner planes held, and lined up the two sides by the potentials at their atoms. The insulator's edges are medians over 6 cells of the glass alone, which PET-MAD quenched and r²SCAN relaxed. They are from PBE0 with 1/ε∞ of exact exchange, in one snapshot of PET-MAD's zero-point and 300 K vibrations. The channel's edges are HSE06's at r²SCAN's lattice, with the valence edge raised as spin–orbit coupling raises r²SCAN's. The code is our DFT code, but for the channel's lattice and spin–orbit shift and the glass's ε∞, which are VASP's.", "check_against_measurements": {"summary": "This method failed its check, against internal photoemission from one group on 12 channels and photoemission from seven groups on silicon. Between channels, a change in the insulator's conduction edge over the channel's valence edge was 0.68 eV off (root mean square), where 0.5 was allowed and predicting no change gives 0.70. A change of insulator was 0.69 eV off for electrons, against 0.64, and 0.87 for holes, against 0.92. Without silica, both were about twice as far off as predicting no change. Against internal photoemission, the conduction edges of insulators other than silica lay 0.5 eV too low on silicon, on average, and 0.5 eV too high on germanium. Barriers for holes were 0.7 eV too high on average, and Al₂O₃'s and HfO₂'s on silicon 0.9 to 2.3 eV too high. Nine of the alloy channels weren't compared, SiGe among them. The channel's gap, which the barrier for electrons subtracts, is unchecked, as are the density, the permittivity and the bonds.", "properties": {}}, "caveats": ["The potential feels no long-range field, and it sets where the ions near the interface end up, and so the interface's dipole. Melting eight pairs again in r²SCAN moved their mean barriers by up to 0.7 eV, and the standard errors leave that out.", "A stack has a gap if r²SCAN gives it over 0.3 eV at its one k-point. The others are averaged in, and the mean is unsound if they are the majority.", "By our own rule, a cell is partly crystallised if its cations' strongest Bragg peak is over half a perfect crystal's. Glassy ones have 0.15 to 0.4 of it, and some lie between.", "The hybrid's gaps of these glasses can miss those of real films by about 2 eV either way. Silica's is 9.9 eV against a measured 8.9 (Afanas'ev and Stesmans, 2000)."], "this_stack": {"electron_barrier_ev": 1.957, "hole_barrier_ev": 2.42, "r2scan_gap_at_one_k_point_ev": 0.955}, "mean_of_all_stacks": {"electron_barrier_ev": 1.733, "hole_barrier_ev": 2.643, "percent_with_a_gap": 80.0}, "partly_crystallised": false, "strongest_bragg_peak_of_the_cations": 0.119, "mean_atom_of_the_channel_faces": {"bonds_to_insulator_anions": 1.812, "bonds_to_insulator_cations": 0.062, "bonds_along_the_face": 0.0, "share_with_under_four_bonds": 0.25}, "largest_force_left_ev_angstrom": 0.141, "quench_ps": 13.8, "structure_from_learned_potential": {"lattice_angstrom": [[12.272, 0.0, 0.0], [0.0, 12.272, 0.0], [0.0, 0.0, 38.938]], "sites_fractional": [["Ga", 0.0171, 0.9911, 0.3886], ["Ga", 0.2078, 0.1991, 0.408], ["Ga", 0.9648, 0.4599, 0.3812], ["Ga", 0.2515, 0.7677, 0.4023], ["Ga", 0.4461, 0.9688, 0.4003], ["Ga", 0.7806, 0.2717, 0.3938], ["Ga", 0.4902, 0.5142, 0.3884], ["Ga", 0.7974, 0.8368, 0.4063], ["Sb", 0.1367, 0.3603, 0.3574], ["Sb", 0.3615, 0.1227, 0.3591], ["Sb", 0.1324, 0.8607, 0.3521], ["Sb", 0.36, 0.6349, 0.3538], ["Sb", 0.6229, 0.3742, 0.3569], ["Sb", 0.8808, 0.1267, 0.3536], ["Sb", 0.6287, 0.8876, 0.3613], ["Sb", 0.8641, 0.6386, 0.3608], ["Ga", 0.0043, 0.2523, 0.3149], ["Ga", 0.2496, 0.9987, 0.3155], ["Ga", 0.9944, 0.7422, 0.316], ["Ga", 0.2477, 0.4966, 0.3153], ["Ga", 0.4948, 0.2453, 0.3172], ["Ga", 0.7487, 0.0014, 0.3165], ["Ga", 0.5058, 0.7524, 0.3176], ["Ga", 0.7513, 0.5052, 0.3171], ["Sb", 0.125, 0.125, 0.2758], ["Sb", 0.375, 0.375, 0.2758], ["Sb", 0.125, 0.625, 0.2758], ["Sb", 0.375, 0.875, 0.2758], ["Sb", 0.625, 0.125, 0.2758], ["Sb", 0.875, 0.375, 0.2758], ["Sb", 0.625, 0.625, 0.2758], ["Sb", 0.875, 0.875, 0.2758], ["Ga", 0.0, 0.0, 0.2364], ["Ga", 0.25, 0.25, 0.2364], ["Ga", 0.0, 0.5, 0.2364], ["Ga", 0.25, 0.75, 0.2364], ["Ga", 0.5, 0.0, 0.2364], ["Ga", 0.75, 0.25, 0.2364], ["Ga", 0.5, 0.5, 0.2364], ["Ga", 0.75, 0.75, 0.2364], ["Sb", 0.125, 0.375, 0.197], ["Sb", 0.375, 0.125, 0.197], ["Sb", 0.125, 0.875, 0.197], ["Sb", 0.375, 0.625, 0.197], ["Sb", 0.625, 0.375, 0.197], ["Sb", 0.875, 0.125, 0.197], ["Sb", 0.625, 0.875, 0.197], ["Sb", 0.875, 0.625, 0.197], ["Ga", 0.0, 0.25, 0.1576], ["Ga", 0.25, 0.0, 0.1576], ["Ga", 0.0, 0.75, 0.1576], ["Ga", 0.25, 0.5, 0.1576], ["Ga", 0.5, 0.25, 0.1576], ["Ga", 0.75, 0.0, 0.1576], ["Ga", 0.5, 0.75, 0.1576], ["Ga", 0.75, 0.5, 0.1576], ["Sb", 0.125, 0.125, 0.1182], ["Sb", 0.375, 0.375, 0.1182], ["Sb", 0.125, 0.625, 0.1182], ["Sb", 0.375, 0.875, 0.1182], ["Sb", 0.625, 0.125, 0.1182], ["Sb", 0.875, 0.375, 0.1182], ["Sb", 0.625, 0.625, 0.1182], ["Sb", 0.875, 0.875, 0.1182], ["Ga", 0.9962, 0.005, 0.0777], ["Ga", 0.2405, 0.2594, 0.08], ["Ga", 0.0023, 0.4976, 0.0773], ["Ga", 0.2537, 0.7476, 0.0763], ["Ga", 0.5044, 0.9983, 0.0792], ["Ga", 0.7583, 0.2414, 0.0764], ["Ga", 0.4957, 0.5062, 0.0762], ["Ga", 0.7527, 0.7483, 0.0785], ["Sb", 0.1236, 0.3708, 0.0357], ["Sb", 0.3772, 0.1411, 0.0423], ["Sb", 0.1341, 0.8905, 0.0405], ["Sb", 0.3754, 0.6273, 0.0325], ["Sb", 0.6381, 0.3857, 0.0372], ["Sb", 0.8861, 0.1291, 0.033], ["Sb", 0.6264, 0.8727, 0.0391], ["Sb", 0.8887, 0.6352, 0.0382], ["Ga", 0.0499, 0.2318, 0.9845], ["Ga", 0.2259, 0.0503, 0.0021], ["Ga", 0.9983, 0.7901, 0.9995], ["Ga", 0.2577, 0.4799, 0.9934], ["Ga", 0.4596, 0.3136, 0.0101], ["Ga", 0.7786, 0.9685, 0.9992], ["Ga", 0.5243, 0.7405, 0.9931], ["Ga", 0.7276, 0.5514, 0.0009], ["O", 0.9295, 0.5686, 0.5941], ["Sr", 0.9836, 0.5613, 0.781], ["O", 0.6246, 0.4347, 0.8845], ["B", 0.119, 0.0152, 0.8504], ["N", 0.0171, 0.0871, 0.6461], ["O", 0.9772, 0.6884, 0.8327], ["Sr", 0.4287, 0.3745, 0.5178], ["O", 0.1593, 0.6469, 0.6525], ["Sr", 0.1706, 0.2292, 0.7181], ["B", 0.0231, 0.0186, 0.6206], ["Sr", 0.9643, 0.1823, 0.4465], ["N", 0.617, 0.2527, 0.9114], ["Sr", 0.9365, 0.7834, 0.7249], ["N", 0.7474, 0.7796, 0.4483], ["O", 0.9276, 0.275, 0.5011], ["O", 0.5363, 0.7049, 0.619], ["Sr", 0.2232, 0.0531, 0.7895], ["O", 0.0761, 0.22, 0.803], ["Sr", 0.6395, 0.7893, 0.6945], ["O", 0.4426, 0.4046, 0.6304], ["O", 0.786, 0.5589, 0.9525], ["B", 0.1115, 0.3069, 0.7874], ["B", 0.8757, 0.0272, 0.8934], ["O", 0.4297, 0.7634, 0.4928], ["N", 0.4553, 0.1028, 0.7554], ["Sr", 0.5429, 0.2075, 0.4351], ["Sr", 0.299, 0.6099, 0.481], ["Sr", 0.3373, 0.2246, 0.872], ["Sr", 0.4765, 0.0912, 0.687], ["O", 0.4024, 0.652, 0.922], ["Sr", 0.9815, 0.2972, 0.6507], ["Sr", 0.0636, 0.4287, 0.5101], ["B", 0.4295, 0.741, 0.6139], ["O", 0.1279, 0.6315, 0.5129], ["Sr", 0.4671, 0.5676, 0.8709], ["O", 0.8492, 0.1352, 0.8862], ["B", 0.593, 0.4383, 0.7858], ["O", 0.4169, 0.8205, 0.5878], ["B", 0.8386, 0.434, 0.8263], ["N", 0.3656, 0.548, 0.7295], ["B", 0.402, 0.7568, 0.9294], ["O", 0.0316, 0.9472, 0.5957], ["B", 0.414, 0.3845, 0.9434], ["O", 0.6708, 0.8737, 0.7503], ["Sr", 0.9418, 0.1016, 0.7609], ["B", 0.7109, 0.6481, 0.9494], ["O", 0.4896, 0.0249, 0.4425], ["O", 0.2693, 0.8387, 0.7297], ["B", 0.2354, 0.7252, 0.6423], ["Sr", 0.8381, 0.6394, 0.5392], ["Sr", 0.1682, 0.5267, 0.7049], ["O", 0.3173, 0.2478, 0.4418], ["O", 0.8858, 0.3737, 0.4105], ["Sr", 0.176, 0.9738, 0.6863], ["O", 0.3741, 0.5415, 0.5384], ["Sr", 0.4598, 0.5624, 0.6674], ["N", 0.1506, 0.3875, 0.7689], ["O", 0.0817, 0.7666, 0.8776], ["O", 0.6346, 0.3758, 0.6343], ["N", 0.879, 0.3531, 0.8435], ["O", 0.3109, 0.889, 0.8109], ["N", 0.5692, 0.3815, 0.4711], ["B", 0.0901, 0.7047, 0.5373], ["Sr", 0.7905, 0.0427, 0.6611], ["B", 0.5687, 0.3599, 0.903], ["Sr", 0.3943, 0.9265, 0.8642], ["N", 0.8455, 0.8214, 0.664], ["N", 0.4938, 0.0736, 0.9059], ["N", 0.7146, 0.0812, 0.8105], ["O", 0.8761, 0.8664, 0.9837], ["O", 0.7749, 0.2362, 0.6409], ["Sr", 0.5991, 0.9, 0.6078], ["O", 0.1894, 0.3671, 0.8668], ["O", 0.9591, 0.6225, 0.892], ["Sr", 0.0251, 0.2368, 0.8678], ["O", 0.8093, 0.4216, 0.655], ["B", 0.0066, 0.6892, 0.8672], ["Sr", 0.9817, 0.501, 0.9498], ["Sr", 0.5017, 0.6819, 0.5449], ["N", 0.6372, 0.6514, 0.9781], ["Sr", 0.293, 0.2651, 0.6382], ["O", 0.1067, 0.0861, 0.4143], ["O", 0.7435, 0.0163, 0.5961], ["O", 0.8634, 0.1549, 0.5455], ["Sr", 0.5331, 0.7514, 0.4418], ["B", 0.1058, 0.0447, 0.5146], ["Sr", 0.0021, 0.7005, 0.4662], ["O", 0.1967, 0.8321, 0.6389], ["O", 0.703, 0.7477, 0.8371], ["O", 0.8111, 0.9405, 0.8825], ["B", 0.741, 0.3408, 0.6451], ["N", 0.1926, 0.0677, 0.8686], ["O", 0.1464, 0.7172, 0.5683], ["O", 0.0602, 0.7533, 0.9586], ["Sr", 0.9093, 0.8091, 0.924], ["N", 0.0822, 0.4289, 0.5781], ["N", 0.3151, 0.8376, 0.9206], ["B", 0.5256, 0.3316, 0.6354], ["B", 0.1964, 0.7726, 0.7412], ["O", 0.8352, 0.6452, 0.7467], ["O", 0.5289, 0.7637, 0.8646], ["N", 0.3779, 0.3846, 0.976], ["Sr", 0.7166, 0.1982, 0.583], ["N", 0.4663, 0.8248, 0.9553], ["Sr", 0.7611, 0.4896, 0.7144], ["O", 0.7605, 0.8233, 0.5132], ["Sr", 0.6807, 0.6651, 0.7807], ["O", 0.9635, 0.3032, 0.9532], ["Sr", 0.8027, 0.1908, 0.9449], ["B", 0.2379, 0.3136, 0.4579], ["B", 0.9648, 0.3629, 0.7223], ["Sr", 0.4599, 0.8929, 0.7707], ["Sr", 0.7078, 0.5762, 0.6236], ["O", 0.1721, 0.5156, 0.958], ["O", 0.1793, 0.7026, 0.4375], ["Sr", 0.3441, 0.4306, 0.7869], ["O", 0.5957, 0.9542, 0.6644], ["N", 0.0141, 0.0959, 0.509], ["Sr", 0.7838, 0.3937, 0.4728], ["O", 0.9966, 0.7646, 0.5312], ["B", 0.8129, 0.8017, 0.6326], ["O", 0.5084, 0.2248, 0.6419], ["Sr", 0.649, 0.1757, 0.7589], ["O", 0.3235, 0.9695, 0.9705], ["O", 0.8579, 0.9132, 0.7642], ["B", 0.5535, 0.1617, 0.9092], ["N", 0.452, 0.379, 0.9117], ["B", 0.6326, 0.4454, 0.5556], ["Sr", 0.2311, 0.8884, 0.5793], ["O", 0.8017, 0.5227, 0.8127], ["O", 0.0523, 0.9743, 0.8281], ["B", 0.653, 0.9989, 0.8196], ["O", 0.6018, 0.3446, 0.5538], ["N", 0.3414, 0.6895, 0.6316], ["B", 0.9333, 0.1802, 0.5202], ["N", 0.6474, 0.3807, 0.7634], ["N", 0.3691, 0.8494, 0.4163], ["Sr", 0.2525, 0.5536, 0.5867], ["B", 0.0044, 0.4962, 0.5869], ["Sr", 0.1935, 0.6657, 0.9201], ["Sr", 0.0219, 0.7415, 0.6182], ["N", 0.144, 0.1252, 0.971], ["N", 0.1177, 0.7079, 0.7526], ["O", 0.7031, 0.0187, 0.9604], ["O", 0.1641, 0.3568, 0.6717], ["O", 0.791, 0.7717, 0.6013], ["B", 0.6075, 0.8057, 0.8433], ["O", 0.721, 0.7162, 0.9219], ["O", 0.9722, 0.4685, 0.7222], ["O", 0.9238, 0.9094, 0.4165], ["B", 0.4217, 0.1649, 0.7822], ["N", 0.4911, 0.5485, 0.4346], ["Sr", 0.7687, 0.5816, 0.8761], ["O", 0.5373, 0.5015, 0.8064], ["B", 0.3609, 0.8857, 0.9511], ["O", 0.1946, 0.9918, 0.5196], ["O", 0.4993, 0.703, 0.7478], ["N", 0.9498, 0.2586, 0.7181], ["O", 0.7612, 0.0378, 0.7286], ["N", 0.3796, 0.2214, 0.8085], ["B", 0.7592, 0.9427, 0.7484], ["O", 0.7458, 0.221, 0.4361], ["O", 0.9648, 0.0058, 0.913], ["Sr", 0.3452, 0.93, 0.4745], ["B", 0.4304, 0.6261, 0.7398], ["B", 0.2241, 0.4614, 0.8563], ["Sr", 0.7171, 0.2354, 0.8524], ["O", 0.9073, 0.539, 0.4909], ["Sr", 0.8737, 0.9547, 0.5545], ["Sr", 0.8674, 0.8727, 0.8259], ["O", 0.6431, 0.6003, 0.6817], ["O", 0.2913, 0.1228, 0.6776], ["N", 0.5879, 0.9149, 0.8295], ["B", 0.5327, 0.4639, 0.4531], ["N", 0.6634, 0.5474, 0.557], ["N", 0.2673, 0.5525, 0.8446], ["Sr", 0.1805, 0.7479, 0.8204], ["Sr", 0.5129, 0.0385, 0.9744], ["O", 0.2577, 0.3874, 0.4833], ["Sr", 0.1465, 0.9714, 0.9283], ["B", 0.756, 0.8081, 0.4807], ["O", 0.1122, 0.0522, 0.7394], ["Sr", 0.6385, 0.8955, 0.9105], ["O", 0.1343, 0.2939, 0.4447]]}, "structure_after_r2scan": {"lattice_angstrom": [[12.272, 0.0, 0.0], [0.0, 12.272, 0.0], [0.0, 0.0, 38.938]], "sites_fractional": [["Ga", 0.0078, 0.0018, 0.3862], ["Ga", 0.2033, 0.2, 0.3986], ["Ga", 0.954, 0.4627, 0.3814], ["Ga", 0.2469, 0.7634, 0.4017], ["Ga", 0.4347, 0.9692, 0.4022], ["Ga", 0.7775, 0.2699, 0.393], ["Ga", 0.488, 0.5091, 0.3874], ["Ga", 0.7849, 0.8685, 0.4109], ["Sb", 0.1278, 0.3667, 0.3576], ["Sb", 0.3596, 0.1165, 0.3573], ["Sb", 0.1238, 0.8614, 0.3535], ["Sb", 0.3586, 0.634, 0.3538], ["Sb", 0.6197, 0.3707, 0.3559], ["Sb", 0.8765, 0.1323, 0.3509], ["Sb", 0.6267, 0.8992, 0.3629], ["Sb", 0.8565, 0.6395, 0.3602], ["Ga", 0.0046, 0.2546, 0.3138], ["Ga", 0.2441, 0.9928, 0.315], ["Ga", 0.9918, 0.7399, 0.3159], ["Ga", 0.2477, 0.4965, 0.3151], ["Ga", 0.4918, 0.2425, 0.3165], ["Ga", 0.7476, 0.0009, 0.3156], ["Ga", 0.5066, 0.7536, 0.3184], ["Ga", 0.7502, 0.503, 0.3165], ["Sb", 0.125, 0.125, 0.2758], ["Sb", 0.375, 0.375, 0.2758], ["Sb", 0.125, 0.625, 0.2758], ["Sb", 0.375, 0.875, 0.2758], ["Sb", 0.625, 0.125, 0.2758], ["Sb", 0.875, 0.375, 0.2758], ["Sb", 0.625, 0.625, 0.2758], ["Sb", 0.875, 0.875, 0.2758], ["Ga", 0.0, 0.0, 0.2364], ["Ga", 0.25, 0.25, 0.2364], ["Ga", 0.0, 0.5, 0.2364], ["Ga", 0.25, 0.75, 0.2364], ["Ga", 0.5, 0.0, 0.2364], ["Ga", 0.75, 0.25, 0.2364], ["Ga", 0.5, 0.5, 0.2364], ["Ga", 0.75, 0.75, 0.2364], ["Sb", 0.125, 0.375, 0.197], ["Sb", 0.375, 0.125, 0.197], ["Sb", 0.125, 0.875, 0.197], ["Sb", 0.375, 0.625, 0.197], ["Sb", 0.625, 0.375, 0.197], ["Sb", 0.875, 0.125, 0.197], ["Sb", 0.625, 0.875, 0.197], ["Sb", 0.875, 0.625, 0.197], ["Ga", 0.0, 0.25, 0.1576], ["Ga", 0.25, 0.0, 0.1576], ["Ga", 0.0, 0.75, 0.1576], ["Ga", 0.25, 0.5, 0.1576], ["Ga", 0.5, 0.25, 0.1576], ["Ga", 0.75, 0.0, 0.1576], ["Ga", 0.5, 0.75, 0.1576], ["Ga", 0.75, 0.5, 0.1576], ["Sb", 0.125, 0.125, 0.1182], ["Sb", 0.375, 0.375, 0.1182], ["Sb", 0.125, 0.625, 0.1182], ["Sb", 0.375, 0.875, 0.1182], ["Sb", 0.625, 0.125, 0.1182], ["Sb", 0.875, 0.375, 0.1182], ["Sb", 0.625, 0.625, 0.1182], ["Sb", 0.875, 0.875, 0.1182], ["Ga", 0.9985, 0.0012, 0.0777], ["Ga", 0.2418, 0.2592, 0.0805], ["Ga", 0.0039, 0.4959, 0.0781], ["Ga", 0.2546, 0.7457, 0.0762], ["Ga", 0.5051, 0.9981, 0.0794], ["Ga", 0.7586, 0.2407, 0.0766], ["Ga", 0.4945, 0.5064, 0.0763], ["Ga", 0.7499, 0.7496, 0.0794], ["Sb", 0.1253, 0.3708, 0.0367], ["Sb", 0.3751, 0.1349, 0.0431], ["Sb", 0.1304, 0.8808, 0.0395], ["Sb", 0.374, 0.6241, 0.0315], ["Sb", 0.6365, 0.3826, 0.0373], ["Sb", 0.8842, 0.1236, 0.034], ["Sb", 0.6239, 0.8709, 0.039], ["Sb", 0.8796, 0.6275, 0.0407], ["Ga", 0.0401, 0.2286, 0.99], ["Ga", 0.222, 0.0455, 0.0042], ["Ga", 0.987, 0.7718, 0.0016], ["Ga", 0.2612, 0.4703, 0.9922], ["Ga", 0.4607, 0.3037, 0.0108], ["Ga", 0.7785, 0.9617, 0.9989], ["Ga", 0.521, 0.7401, 0.993], ["Ga", 0.7217, 0.5477, 0.0013], ["O", 0.9295, 0.5418, 0.5915], ["Sr", 0.971, 0.5508, 0.7783], ["O", 0.626, 0.4253, 0.8834], ["B", 0.1286, 0.0107, 0.8475], ["N", 0.0018, 0.0712, 0.6428], ["O", 0.9775, 0.675, 0.831], ["Sr", 0.4155, 0.3548, 0.5154], ["O", 0.1461, 0.6347, 0.6535], ["Sr", 0.1591, 0.2099, 0.7142], ["B", 0.0067, 0.0002, 0.6179], ["Sr", 0.9547, 0.1666, 0.4485], ["N", 0.6208, 0.2398, 0.908], ["Sr", 0.931, 0.7811, 0.7252], ["N", 0.7411, 0.7956, 0.4508], ["O", 0.9022, 0.259, 0.5033], ["O", 0.5161, 0.6636, 0.6084], ["Sr", 0.211, 0.0103, 0.7786], ["O", 0.0844, 0.2057, 0.7929], ["Sr", 0.6377, 0.7715, 0.6973], ["O", 0.4201, 0.3637, 0.6304], ["O", 0.782, 0.5558, 0.9537], ["B", 0.1146, 0.2993, 0.7802], ["B", 0.8852, 0.0203, 0.8915], ["O", 0.4241, 0.7496, 0.4901], ["N", 0.4235, 0.0846, 0.7505], ["Sr", 0.5476, 0.1964, 0.433], ["Sr", 0.2937, 0.5924, 0.4782], ["Sr", 0.3446, 0.2168, 0.8658], ["Sr", 0.4575, 0.0712, 0.6799], ["O", 0.3956, 0.6533, 0.9218], ["Sr", 0.9615, 0.2788, 0.6482], ["Sr", 0.0505, 0.4046, 0.5081], ["B", 0.4119, 0.7103, 0.6075], ["O", 0.1223, 0.6111, 0.5131], ["Sr", 0.4614, 0.5568, 0.8729], ["O", 0.8662, 0.1272, 0.8808], ["B", 0.5898, 0.4275, 0.7803], ["O", 0.4019, 0.7979, 0.5842], ["B", 0.8315, 0.4242, 0.8213], ["N", 0.3625, 0.5394, 0.7244], ["B", 0.3942, 0.7578, 0.9302], ["O", 0.0144, 0.9243, 0.5943], ["B", 0.4176, 0.3727, 0.9433], ["O", 0.6586, 0.8653, 0.7529], ["Sr", 0.9259, 0.0979, 0.7573], ["B", 0.7109, 0.648, 0.9504], ["O", 0.4696, 0.0257, 0.4448], ["O", 0.2544, 0.8403, 0.7321], ["B", 0.2242, 0.7055, 0.64], ["Sr", 0.8338, 0.6171, 0.5379], ["Sr", 0.1595, 0.5108, 0.7031], ["O", 0.2773, 0.2574, 0.4359], ["O", 0.8736, 0.3768, 0.4095], ["Sr", 0.1573, 0.9581, 0.6799], ["O", 0.3725, 0.5264, 0.5342], ["Sr", 0.4494, 0.5359, 0.6618], ["N", 0.1487, 0.3854, 0.7635], ["O", 0.0825, 0.7485, 0.8767], ["O", 0.6122, 0.3521, 0.6351], ["N", 0.8806, 0.3347, 0.83], ["O", 0.3078, 0.8685, 0.8109], ["N", 0.558, 0.3666, 0.4695], ["B", 0.0787, 0.6891, 0.5347], ["Sr", 0.7754, 0.0206, 0.6598], ["B", 0.5719, 0.3483, 0.9015], ["Sr", 0.3887, 0.913, 0.864], ["N", 0.8411, 0.8101, 0.666], ["N", 0.4937, 0.0622, 0.9056], ["N", 0.6976, 0.076, 0.8087], ["O", 0.8777, 0.8609, 0.984], ["O", 0.7541, 0.2134, 0.6408], ["Sr", 0.5852, 0.8642, 0.6081], ["O", 0.1905, 0.3538, 0.8615], ["O", 0.9506, 0.6128, 0.8905], ["Sr", 0.0303, 0.2292, 0.8553], ["O", 0.7901, 0.4005, 0.6523], ["B", 0.0036, 0.6753, 0.8659], ["Sr", 0.9797, 0.5002, 0.9543], ["Sr", 0.5042, 0.6615, 0.5404], ["N", 0.6365, 0.653, 0.9789], ["Sr", 0.2556, 0.253, 0.6305], ["O", 0.0996, 0.0971, 0.4104], ["O", 0.7261, 0.9865, 0.5975], ["O", 0.8266, 0.1335, 0.5446], ["Sr", 0.5293, 0.7442, 0.4399], ["B", 0.087, 0.0365, 0.5173], ["Sr", 0.9965, 0.6794, 0.4645], ["O", 0.1888, 0.8138, 0.6359], ["O", 0.7033, 0.7443, 0.8371], ["O", 0.8211, 0.9338, 0.8807], ["B", 0.7209, 0.3183, 0.6439], ["N", 0.1991, 0.065, 0.8665], ["O", 0.1282, 0.7064, 0.5665], ["O", 0.0372, 0.7077, 0.9626], ["Sr", 0.914, 0.8011, 0.9244], ["N", 0.0836, 0.399, 0.5795], ["N", 0.3044, 0.8372, 0.9229], ["B", 0.5086, 0.2967, 0.6305], ["B", 0.1851, 0.767, 0.7417], ["O", 0.8204, 0.6401, 0.7448], ["O", 0.5274, 0.7476, 0.8637], ["N", 0.3825, 0.375, 0.9762], ["Sr", 0.6781, 0.1673, 0.5845], ["N", 0.4619, 0.8252, 0.9553], ["Sr", 0.7489, 0.4823, 0.7107], ["O", 0.7359, 0.7966, 0.5174], ["Sr", 0.6711, 0.6562, 0.7819], ["O", 0.9538, 0.3017, 0.9593], ["Sr", 0.8191, 0.1734, 0.9419], ["B", 0.2059, 0.3151, 0.4576], ["B", 0.9536, 0.3524, 0.7195], ["Sr", 0.4577, 0.8811, 0.7703], ["Sr", 0.6922, 0.5499, 0.6189], ["O", 0.1769, 0.4996, 0.9562], ["O", 0.176, 0.7017, 0.4379], ["Sr", 0.3443, 0.4238, 0.7821], ["O", 0.5791, 0.9257, 0.6644], ["N", 0.992, 0.0827, 0.5134], ["Sr", 0.7728, 0.3821, 0.4728], ["O", 0.9863, 0.7467, 0.526], ["B", 0.8036, 0.7778, 0.6364], ["O", 0.5048, 0.1866, 0.6278], ["Sr", 0.6231, 0.1655, 0.7572], ["O", 0.3222, 0.9729, 0.9714], ["O", 0.8465, 0.908, 0.7645], ["B", 0.555, 0.1499, 0.9071], ["N", 0.4554, 0.366, 0.9116], ["B", 0.6235, 0.4178, 0.5516], ["Sr", 0.2186, 0.8729, 0.5773], ["O", 0.7901, 0.5182, 0.814], ["O", 0.0578, 0.9706, 0.8264], ["B", 0.643, 0.992, 0.8203], ["O", 0.5828, 0.3204, 0.5519], ["N", 0.3254, 0.6625, 0.6271], ["B", 0.9036, 0.1641, 0.522], ["N", 0.6411, 0.3701, 0.757], ["N", 0.3665, 0.8431, 0.4156], ["Sr", 0.2394, 0.5438, 0.5778], ["B", 0.0047, 0.4677, 0.5863], ["Sr", 0.1878, 0.6616, 0.9235], ["Sr", 0.0098, 0.7198, 0.6176], ["N", 0.1371, 0.1252, 0.9752], ["N", 0.1091, 0.6984, 0.7526], ["O", 0.7061, 0.012, 0.9596], ["O", 0.1465, 0.34, 0.6698], ["O", 0.7785, 0.739, 0.6063], ["B", 0.6051, 0.7964, 0.8437], ["O", 0.7241, 0.716, 0.923], ["O", 0.9571, 0.4583, 0.7201], ["O", 0.912, 0.9402, 0.4186], ["B", 0.4019, 0.1545, 0.7768], ["N", 0.489, 0.5397, 0.4339], ["Sr", 0.7608, 0.5796, 0.8763], ["O", 0.5375, 0.4918, 0.8014], ["B", 0.3552, 0.8864, 0.9523], ["O", 0.1796, 0.9878, 0.5209], ["O", 0.4956, 0.6929, 0.7447], ["N", 0.9432, 0.2481, 0.7145], ["O", 0.7436, 0.0279, 0.7288], ["N", 0.3838, 0.2225, 0.8031], ["B", 0.7458, 0.9351, 0.7496], ["O", 0.7449, 0.2114, 0.4345], ["O", 0.9633, 0.0028, 0.9159], ["Sr", 0.3303, 0.9119, 0.4744], ["B", 0.4274, 0.6169, 0.7349], ["B", 0.2282, 0.4474, 0.8517], ["Sr", 0.7227, 0.2258, 0.8501], ["O", 0.8994, 0.5243, 0.4893], ["Sr", 0.8557, 0.9395, 0.5538], ["Sr", 0.8711, 0.8606, 0.825], ["O", 0.6311, 0.5911, 0.6759], ["O", 0.2724, 0.1086, 0.6701], ["N", 0.5818, 0.9078, 0.8325], ["B", 0.526, 0.4517, 0.4519], ["N", 0.6624, 0.5172, 0.5516], ["N", 0.2759, 0.5363, 0.8402], ["Sr", 0.1832, 0.7212, 0.82], ["Sr", 0.515, 0.0344, 0.9732], ["O", 0.2484, 0.3832, 0.4826], ["Sr", 0.1528, 0.9951, 0.9274], ["B", 0.741, 0.8016, 0.4845], ["O", 0.0864, 0.0289, 0.7327], ["Sr", 0.643, 0.8923, 0.9087], ["O", 0.0963, 0.3027, 0.4542]]}, "definitions": "The barrier for holes is the channel's valence edge less the insulator's, and that for electrons is the insulator's conduction edge less the channel's. By our own rule, the glass's valence edge passes over one filled level for every 20 anions, which in oxides usually puts it 0.2 to 0.7 eV under the highest, and with nitrogen can put it further. Its conduction edge passes over up to as many empty levels that are spread over fewer than ten atoms.", "run_times": ["r²SCAN and HSE06 on the channel's crystal in our DFT code (8 atoms): 64 s on 16 vCPUs (AMD EPYC).", "melt, quench and vibrations of the glass with PET-MAD, 6 runs (117 atoms): 957 to 3,078 s each on 4 vCPUs (AMD EPYC, Intel Xeon).", "r²SCAN relaxation of the glass in our DFT code, 6 runs (117 atoms): 251 to 1,300 s each on 16 vCPUs (AMD EPYC, Intel Xeon).", "levels of the glass in our DFT code, once with HSE06 and twice with dielectric-dependent PBE0, 6 runs (117 atoms): 230 to 487 s each on 16 vCPUs (AMD EPYC, Intel Xeon).", "melt and quench of the insulator on the channel with PET-MAD, 10 runs (272 atoms): 615 to 1,948 s each on 16 vCPUs (AMD EPYC, Intel Xeon).", "r²SCAN relaxation of the stack in our DFT code, 10 runs (272 atoms): 519 to 1,166 s each on 16 vCPUs (AMD EPYC, Intel Xeon)."]}